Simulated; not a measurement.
{"formula": "Cr23C6", "space_group": "Fm-3m", "property": "relaxed structure and ground state", "method": {"name": "revPBE+D3", "program": "dft", "in_general": "The crystal is relaxed with density functional theory in a plane-wave PAW code, using revPBE+D3, with spin. That is revPBE, a GGA functional, with the D3(BJ) correction for dispersion forces. DFT starts from a learned potential's guess (PET-MAD or PET-OMat) where that lies near the starting structure, and from the starting structure too where the guess goes far. A few collinear magnetic orders are tried wherever a moment survives, and the relaxation keeps the starting symmetry unless such an order lowers it. All this is at 0 K, for perfectly ordered crystals, without zero-point energy, spin–orbit coupling or a Hubbard U."}, "structure": {"cell": {"a": 10.422}, "sites": [["Cr", "4a", 0, 0, 0], ["Cr", "8c", 0.25, 0.25, 0.25], ["Cr", "32f", 0.3811, 0.3811, 0.3811], ["Cr", "48h", 0, 0.17, 0.17], ["C", "24e", 0.2766, 0, 0]], "relaxed_in": "revPBE+D3", "starting_structure": "a measured one from the Crystallography Open Database", "before_relaxation": {"space_group": "Fm-3m", "cell": {"a": 10.65}, "sites": [["Cr", "4a", 0, 0, 0], ["Cr", "8c", 0.25, 0.25, 0.25], ["Cr", "32f", 0.3809, 0.3809, 0.3809], ["Cr", "48h", 0, 0.1699, 0.1699], ["C", "24e", 0.2765, 0, 0]]}}, "values": {"volume_Å3_per_atom": 9.76, "density_g_per_cm3": 7.44, "formation_energy_eV_per_atom": -0.11, "band_gap_eV": 0.0, "magnetic_order": "none"}, "measured": ["Measured at an unlisted temperature: a = 10.650 Å (Bowman et al., Acta Crystallographica B 28, 3102, 1972; COD 2107332). The relaxed volume is 6.3% smaller. In the measured cell, the relaxed fractional coordinates put every atom within 0.01 Å of its measured place."], "notes_on_the_results": {"notes": ["Relaxed Cr₂₃C₆: space group Fm-3m, 29 atoms in the primitive cell, 9.76 Å³ per atom, 7.44 g/cm³", "Neighbours: Cr1 has 12 Cr at 2.51 Å [cuboctahedron]. Cr2 has 16 Cr (4 at 2.37 and 12 at 2.86 Å). Cr3 has 3 C at 2.06 Å and 10 Cr (1 at 2.37, 3 at 2.48 and 6 at 2.58 Å). Cr4 has 2 C at 2.09 Å (154° apart) and 12 Cr at 2.36 to 2.86 Å. C has 8 Cr (4 at 2.06 and 4 at 2.09 Å) [CCr₈ square antiprism].", "Formation energy: −0.110 eV per atom, from antiferromagnetic bcc Cr (space group Im-3m) and graphite (space group P6_3/mmc).", "Magnetism: no moments. No lower state came from starting with parallel or opposed spins.", "Band gap (revPBE+D3): none, so it is a metal. The density of states at the Fermi level, averaged over about 0.1 eV, is 0.66 per eV per atom."]}, "run_times": {"this_calculation": ["The learned potential PET-OMat, first guess at the structure, which DFT may not use (29 atoms): 7 s on 4 vCPUs (Intel Xeon).", "revPBE+D3 single point, 21 runs (29 atoms): from 8 s (5×5×5 k-mesh, light settings) to 1.9 min (5×5×5 k-mesh, spin-polarised, light settings) on 4 vCPUs, summing to 11 min.", "revPBE+D3 single point, 5 runs (spin-polarised, light settings): from 34 s to 2.2 min (both of those: 58 atoms, 64 k-points) on 16 vCPUs, summing to 5.7 min.", "revPBE+D3 relaxation, 3 runs (29 atoms, 5×5×5 k-mesh): from 12 s (6 steps) to 21 s (spin-polarised, 8 steps) on 16 vCPUs, summing to 52 s.", "revPBE+D3 single point with band energies (29 atoms, 6×6×6 k-mesh, bands at 47 k-points): 10 s on 16 vCPUs (AMD EPYC).", "s-dftd3, D3 dispersion energies at several volumes (29 atoms): 1 s on 4 vCPUs (Intel Xeon).", "Together these used 2.5 vCPU-hours."]}}